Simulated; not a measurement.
{"formula": "Sn2Sb", "space_group": "I4/mmm", "property": "Mössbauer parameters", "of": {"nucleus": "121Sb"}, "method": {"name": "r²SCAN+rVV10", "program": "dft", "known_error": "In our tests its isomer shifts missed 16 measured ones by 0.5 mm/s on average, and its quadrupole couplings missed 83 measured ones of various elements, three of them Sb's, by 10% in the median."}, "notes": ["The parameters are for atoms at rest. Velocities are for the γ ray of 37.13 keV. The coupling is eQVzz, for the ground level's tabulated quadrupole moment Q of −543 mb (Stone, IAEA, INDC(NDS)-0833, 2021).", "The isomer shift is against InSb, from the density at the nucleus by a straight line that is fitted to the measured shifts of 16 sites. In our tests that line put InSb itself at +0.47 mm/s, and not at zero. How well it ranks similar crystals hasn't been tested.", "Spin–orbit coupling is left out, which can move the gradients at and beside Sn and Sb. In our tests it moved some heavy elements' by next to nothing, and Bi's in Bi₂Se₃ by over half."], "structure": {"cell": {"a": 3.815, "c": 11.161}, "sites": [["Sn", "4e", 0, 0, 0.3471], ["Sb", "2a", 0, 0, 0]], "relaxed_in": "r²SCAN+rVV10", "starting_structure": "a calculated one from the Alexandria database"}, "values": {"sites": {"Sb": {"isomer_shift_mm_per_s": -2.43, "quadrupole_coupling_mm_per_s": 1.66, "Vzz_1e21_V_per_m2": -3.78, "asymmetry": 0, "Vzz_axis": "along c"}}}, "ground_state": {"method": "r²SCAN+rVV10", "program": "dft", "energy_above_hull_meV_per_atom": 193, "magnetic_order": "none"}, "notes_on_the_results": {"notes": ["By Löwdin's projections, Sb's valence shell holds 1.74 s and 3.20 p electrons, of which the p orbital along the axis of Vzz holds 1.10 electrons, and the two across it 1.05 each on average. These counts move charge from anions to cations, so they compare only between sites with like neighbours, and to about 0.03 electron. In our tests an imbalance of under 0.2 electron followed the gradient poorly. In a few test crystals an s electron was worth about −19 mm/s of shift, and a p electron +1."]}, "run_times": {"this_property": ["r²SCAN+rVV10 single point with electric field gradients (3 atoms, 12,348 k-points): 14 s on 16 vCPUs (Intel Xeon).", "r²SCAN+rVV10 single point with electric field gradients (3 atoms, 5,400 k-points): 34 s on 4 vCPUs (Intel Xeon).", "r²SCAN+rVV10 single point (3 atoms, 2,700 k-points): 22 s on 4 vCPUs (Intel Xeon).", "Together these used 7.5 vCPU-minutes."]}}